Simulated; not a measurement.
{"formula": "BaCuAl", "space_group": "Pnma", "property": "relaxed structure and formation energy", "method": {"name": "r²SCAN", "program": "dft", "known_error": "On alloys and other crystals with few anions or none in our tests, it missed measured formation enthalpies by 0.05 eV per atom and volumes by 1.5% on average. Its competing phases and elements may have used any of our builds. Put on one zero, their energies agreed within 0.13 meV per atom in nine of ten, but about one magnetic run in fifty ended in another state."}, "notes": ["A learned potential took the relaxation's first steps, and DFT finished it. No distortion of lower symmetry was looked for, except any that an order of spins or orbitals brings, so the crystal may be unstable against one.", "The hull is built from a list of measured and predicted phases of these elements, in the same method. Most of those were relaxed by a learned potential and then loosely by DFT, which in a few left the potential's cell as it was.", "In our tests the cohesive energies of 22 transition metals missed by 0.4 eV per atom on average, and a compound carries its elements' errors in proportion.", "The states at the Fermi level are averaged over about 0.1 eV.", "The formation energy is relative to bcc Ba, fcc Cu and fcc Al."], "structure": {"cell": {"a": 7.531, "b": 4.342, "c": 10.116}, "sites": [["Ba", "4c", 0.0401, 0.25, 0.1808], ["Cu", "4c", 0.3074, 0.25, 0.9235], ["Al", "4c", 0.1225, 0.25, 0.5233]], "relaxed_in": "r²SCAN", "before_relaxation": {"source": "a calculated one from the Alexandria database", "space_group": "Pnma", "cell": {"a": 7.651, "b": 4.273, "c": 10.171}, "sites": [["Ba", "4c", 0.036, 0.25, 0.1822], ["Cu", "4c", 0.3051, 0.25, 0.9205], ["Al", "4c", 0.1246, 0.25, 0.5303]]}}, "values": {"formation_energy_eV_per_atom": -0.162, "energy_above_hull_meV_per_atom": 80, "cohesive_energy_eV_per_atom": 3.34, "band_gap_eV": 0.0, "states_at_fermi_level_per_eV_per_atom": 0.42, "unenhanced_sommerfeld_coefficient_mJ_per_K2_per_mol_of_atoms": 1.0, "density_g_per_cm3": 4.58, "volume_Å3_per_atom": 27.57, "magnetic_order": "none", "dimensions_of_bonding": 3, "is_polar": false, "nearest_neighbours_Å": {"Cu–Al": 2.43, "Ba–Cu": 3.29}, "neighbours": {"Ba": "5 Cu (1 at 3.29, 2 at 3.47 and 2 at 3.56 Å), 6 Al at 3.52 to 3.89 Å and 2 Ba at 4.02 Å", "Cu": "3 Al (1 at 2.43 and 2 at 2.45 Å) and 5 Ba (1 at 3.29, 2 at 3.47 and 2 at 3.56 Å)", "Al": "3 Cu (1 at 2.43 and 2 at 2.45 Å), 2 Al at 2.89 Å and 6 Ba at 3.52 to 3.89 Å"}, "shortest_distances_of_other_pairs_Å": {"Cu–Cu": 3.94}, "lowest_mixture_of_other_formulas": [{"formula": "BaCu2Al3", "space_group": "Cmcm", "share_of_atoms": 0.5, "formation_energy_eV_per_atom": -0.336, "structure_is_from": "OQMD"}, {"formula": "BaCu2Al", "space_group": "R-3m", "share_of_atoms": 0.333, "formation_energy_eV_per_atom": -0.224, "structure_is_by_analogy": true}, {"formula": "Ba", "share_of_atoms": 0.167}], "energy_above_that_mixture_meV_per_atom": 80}, "notes_on_the_results": {"notes": ["Another structure of this formula, one from Alexandria in space group P4/nmm, lies 36 meV per atom below the crystal. That structure has a formation energy of −0.198 eV per atom and 29.3 Å³ per atom, and is listed with 6 atoms in its primitive cell. On its own mesh of k-points, that structure's gap is zero in r²SCAN.", "No lower state came from starting with parallel spins."]}, "run_times": {"relaxation_and_ground_state": ["The learned potential PET-MAD, first guess at the structure, which DFT may not use (12 atoms): 11 s on 4 vCPUs (AMD EPYC).", "r²SCAN single point, 4 runs (12 atoms): from 14 s (96 k-points, light settings) to 59 s (96 k-points, spin-polarised, light settings) on 4 vCPUs (Intel Xeon), summing to 2.6 min.", "r²SCAN single point (12 atoms, 270 k-points): 23 s on 16 vCPUs (Intel Xeon).", "r²SCAN relaxation, 2 runs (12 atoms): 13 s (270 k-points, 3 steps) and 21 s (120 k-points, 6 steps) on 16 vCPUs (Intel Xeon).", "r²SCAN single point with band energies (12 atoms, 144 k-points, bands at 156 k-points): 25 s on 16 vCPUs (Intel Xeon).", "Together these used 33 vCPU-minutes."]}}